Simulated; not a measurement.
{"material": "SrSnO₃/LaScO₃ on LaScO₃(001)", "family": "junctions of perovskite oxides", "design": {"substrate": "LaScO3", "face": "001", "first": "SrSnO3", "second": "LaScO3"}, "junction": "SrSnO₃/LaScO₃ on LaScO₃(001)", "structure": "perovskite", "substrate": "LaScO₃", "face": "(001)", "method": {"program": "dft", "version": "0.2.0 for most permittivities and relaxations of superlattices", "settings": "PAW at 520 eV. Each layer is relaxed in r²SCAN as a strained bulk crystal. Its band edges are those of a dielectric-dependent hybrid, which is PBE0 with its share of exact exchange set once to the inverse of the layer's electronic permittivity in r²SCAN. r²SCAN adds the shifts from a finer k-mesh and from spin–orbit coupling. The potentials at the atoms of an r²SCAN superlattice line up the two layers, whose middles are held while the interfaces relax, and the barriers are the mean of its two interfaces'."}, "check_against_measurements": {"summary": "The barrier for holes was compared with five measured junctions (Schafranek et al., 2011; Treske et al., 2015; Baniecki et al., 2017; Kim et al., 2019; Hoffmann et al., 2026), which are too few for a verdict. Two of the five are photoemission values that their authors think 0.3 and 0.4 eV too small, and two more junctions were left out since laboratories disagree. Its mean error was 0.58 eV in a value, more than the measured values' mean size of 0.34 eV, and 0.43 eV in a change between two junctions, which beats predicting no change (0.73 eV) only through one of the five. Two barriers calculated as 1.1 eV were measured as 0.16 and 0.30 eV, and one calculated as −0.54 eV as 0.15 eV. HSE06, which hadn't been chosen beforehand, did better on the same five, with 0.37 eV in a value and 0.16 eV in a change. The barrier for electrons did worse than predicting no change, with a mean error of 1.2 eV on six junctions, whose values were derived from valence offsets and gaps, or from tunnelling fits that their authors call underestimates (Kim et al., 2017 and 2019; Cho et al., 2021). Alloys and the gaps are unchecked.", "properties": {"barrier for holes": {"bar": "missed, with too few cases, an error in a change of 0.43 eV, against a bar of 0.35 and 0.73 for predicting no change, and an error in a value of 0.58 eV, against a bar of 0.17", "least_change_taken_as_resolved": "0.75 eV"}}, "failed": {"barrier for electrons": "an error in a change of 0.83 eV, against a bar of 0.13 and 0.27 for predicting no change"}}, "warnings": "An alloy is one small ordered cell, the interfaces are undoped, and the atoms don't vibrate. Whether a layer could be grown, or would relax its strain, separate or take another structure, is untested. Each bulk layer keeps a centre of inversion, so a ferroelectric is calculated unpolarised. The superlattice's free planes can polarise. In five junctions with a titanate, barring their moves in the plane changed the r²SCAN line-up by up to 0.05 eV. Relaxed in the DFT code's r²SCAN, eleven alloys' lattice constants lay from 0.1% below to 0.8% above the interpolated ones, so an alloy's strains can be out by that much. Two B cations in equal amounts are in rock-salt order, whose gap may be far from a random alloy's. The layers share an AO plane at one interface and a BO₂ plane at the other, and the barriers are the mean of the two. Those planes leave no charge even where the cations' valences differ, so any electron gas is left out.", "definitions": "The barrier for electrons is the second layer's conduction edge less the first's, and that for holes is the first's valence edge less the second's. Of the four methods, the last is the result, and the only one that the check against measurements speaks of. The substrate only sets the lattice in the plane. Strain is positive under tension, against a lattice that in an alloy is interpolated linearly between calculated ones.", "barriers_from_the_first_layer_into_the_second_eV": {"r²SCAN": {"electrons": 2.075, "holes": -0.245}, "HSE06": {"electrons": 2.62, "holes": -0.361}, "dielectric-dependent hybrid": {"electrons": 2.501, "holes": -0.579}, "that hybrid with spin–orbit coupling": {"electrons": 2.504, "holes": -0.59}}, "calculated_alignment": "staggered (type II)", "layers": [{"material": "SrSnO₃", "is_an_ordered_model_of_an_alloy": false, "strains_along_the_cell_vectors_in_the_plane_percent": [0.17, 0.17], "principal_strains_in_the_plane_percent": [0.17, 0.17], "strain_along_the_growth_percent": -0.19, "mean_bonds_A": {"Sn–O": 2.062}, "mean_B_O_B_angles_degrees": {"in the plane": 158.4, "across the plane": 157.8}, "electronic_permittivity_r2scan": 3.99, "share_of_exact_exchange": 0.251, "orbitals_of_the_edges_r2scan": {"valence": {"O 2p": 0.992, "Sr 4p": 0.006}, "conduction": {"O 2s": 0.235, "O 2p": 0.21, "Sn 5s": 0.455, "Sr 4s": 0.007, "Sr 5s": 0.092}}, "gap_eV": {"r²SCAN": 2.607, "HSE06": 3.516, "dielectric-dependent hybrid": 4.25, "that hybrid with spin–orbit coupling": 4.255}, "structure_before_relaxing_A": {"symbols": ["O", "O", "O", "O", "O", "O", "O", "O", "O", "O", "O", "O", "Sn", "Sn", "Sn", "Sn", "Sr", "Sr", "Sr", "Sr"], "cell": [[5.733, 0.0, 0.0], [0.0, 5.733, 0.0], [0.0, 0.0, 8.085526]], "positions": [[1.289925, 1.576575, -0.202127], [4.156425, 1.289925, 0.202127], [1.576575, 4.443075, -0.202127], [4.443075, 4.156425, 0.202127], [0.286666, 0.0, 2.021382], [2.579834, 2.8665, 2.021382], [1.289925, 1.576575, 4.24489], [4.156425, 1.289925, 3.840636], [1.576575, 4.443075, 4.24489], [4.443075, 4.156425, 3.840636], [-0.286666, 0.0, 6.064145], [3.153166, 2.8665, 6.064145], [0.0, 0.0, 0.0], [2.8665, 2.8665, 0.0], [0.0, 0.0, 4.042763], [2.8665, 2.8665, 4.042763], [2.8665, 0.0, 2.021382], [0.0, 2.8665, 2.021382], [2.8665, 0.0, 6.064145], [0.0, 2.8665, 6.064145]]}, "structure_after_relaxing_A": {"symbols": ["O", "O", "O", "O", "O", "O", "O", "O", "O", "O", "O", "O", "Sn", "Sn", "Sn", "Sn", "Sr", "Sr", "Sr", "Sr"], "cell": [[5.733, 0.0, 0.0], [0.0, 5.733, 0.0], [0.0, 0.0, 8.078538]], "positions": [[1.250129, 1.614513, 7.791094], [4.116629, 1.251987, 0.287444], [1.616371, 4.481013, 7.791094], [4.482871, 4.118487, 0.287444], [0.388344, 0.077571, 2.019635], [2.478156, 2.944071, 2.019635], [1.250129, 1.614513, 4.326713], [4.116629, 1.251987, 3.751825], [1.616371, 4.481013, 4.326713], [4.482871, 4.118487, 3.751825], [5.344656, -0.077571, 6.058904], [3.254844, 2.788929, 6.058904], [0.0, -0.0, 0.0], [2.8665, 2.8665, 0.0], [0.0, -0.0, 4.039269], [2.8665, 2.8665, 4.039269], [2.897779, -0.151206, 2.019635], [-0.031279, 2.715294, 2.019635], [2.835221, 0.151206, 6.058904], [0.031279, 3.017706, 6.058904]]}}, {"material": "LaScO₃", "is_an_ordered_model_of_an_alloy": false, "strains_along_the_cell_vectors_in_the_plane_percent": [0.0, 0.0], "principal_strains_in_the_plane_percent": [0.0, 0.0], "strain_along_the_growth_percent": -0.12, "mean_bonds_A": {"Sc–O": 2.104}, "mean_B_O_B_angles_degrees": {"in the plane": 149.3, "across the plane": 147.5}, "electronic_permittivity_r2scan": 4.64, "share_of_exact_exchange": 0.216, "orbitals_of_the_edges_r2scan": {"valence": {"O 2p": 0.96, "La 5p": 0.011, "La 5d": 0.019, "La 4f": 0.006}, "conduction": {"O 2p": 0.022, "Sc 3d": 0.63, "La 5d": 0.099, "La 4f": 0.249}}, "gap_eV": {"r²SCAN": 4.437, "HSE06": 5.776, "dielectric-dependent hybrid": 6.172, "that hybrid with spin–orbit coupling": 6.168}, "structure_before_relaxing_A": {"symbols": ["O", "O", "O", "O", "O", "O", "O", "O", "O", "O", "O", "O", "Sc", "Sc", "Sc", "Sc", "La", "La", "La", "La"], "cell": [[5.733, 0.0, 0.0], [0.0, 5.733, 0.0], [0.0, 0.0, 8.107]], "positions": [[1.289925, 1.576575, -0.202692], [4.156425, 1.289925, 0.202692], [1.576575, 4.443075, -0.202692], [4.443075, 4.156425, 0.202692], [0.286626, 0.0, 2.02675], [2.579874, 2.8665, 2.02675], [1.289925, 1.576575, 4.256192], [4.156425, 1.289925, 3.850808], [1.576575, 4.443075, 4.256192], [4.443075, 4.156425, 3.850808], [-0.286626, 0.0, 6.08025], [3.153126, 2.8665, 6.08025], [0.0, 0.0, 0.0], [2.8665, 2.8665, 0.0], [0.0, 0.0, 4.0535], [2.8665, 2.8665, 4.0535], [2.8665, 0.0, 2.02675], [0.0, 2.8665, 2.02675], [2.8665, 0.0, 6.08025], [0.0, 2.8665, 6.08025]]}, "structure_after_relaxing_A": {"symbols": ["O", "O", "O", "O", "O", "O", "O", "O", "O", "O", "O", "O", "Sc", "Sc", "Sc", "Sc", "La", "La", "La", "La"], "cell": [[5.733, 0.0, 0.0], [0.0, 5.733, 0.0], [0.0, 0.0, 8.097501]], "positions": [[1.182107, 1.69116, 7.6738], [4.048607, 1.17534, 0.423701], [1.684393, 4.55766, 7.6738], [4.550893, 4.04184, 0.423701], [0.56364, 0.175148, 2.024375], [2.30286, 3.041648, 2.024375], [1.182107, 1.69116, 4.472452], [4.048607, 1.17534, 3.625049], [1.684393, 4.55766, 4.472452], [4.550893, 4.04184, 3.625049], [5.16936, -0.175148, 6.073126], [3.43014, 2.691352, 6.073126], [0.0, 0.0, -0.0], [2.8665, 2.8665, -0.0], [0.0, 0.0, 4.048751], [2.8665, 2.8665, 4.048751], [2.921745, -0.229547, 2.024375], [-0.055245, 2.636953, 2.024375], [2.811255, 0.229547, 6.073126], [0.055245, 3.096047, 6.073126]]}}], "superlattice": {"thicknesses_A": {"LaScO₃": 22.3, "SrSnO₃": 26.3}, "atoms_held": [1, 3, 6, 8, 11, 14, 17, 20, 23, 26, 29, 31, 34, 36, 39, 42, 45, 48, 51, 53, 56, 59, 63, 66, 70, 73, 76, 79, 82, 85, 89, 92, 95, 98, 102, 105, 108, 111, 115, 118], "structure_before_relaxing_A": {"symbols": ["O", "O", "O", "O", "O", "O", "O", "O", "O", "O", "O", "O", "O", "O", "O", "O", "O", "O", "O", "O", "O", "O", "O", "O", "O", "O", "O", "O", "O", "O", "O", "O", "O", "Sc", "Sc", "Sc", "Sc", "Sc", "Sc", "Sc", "Sc", "Sc", "Sc", "Sc", "La", "La", "La", "La", "La", "La", "La", "La", "La", "La", "La", "O", "O", "O", "O", "O", "O", "O", "O", "O", "O", "O", "O", "O", "O", "O", "O", "O", "O", "O", "O", "O", "O", "O", "O", "O", "O", "O", "O", "O", "O", "O", "O", "O", "O", "O", "O", "O", "O", "O", "Sn", "Sn", "Sn", "Sn", "Sn", "Sn", "Sn", "Sn", "Sn", "Sn", "Sn", "Sn", "Sn", "Sr", "Sr", "Sr", "Sr", "Sr", "Sr", "Sr", "Sr", "Sr", "Sr", "Sr", "Sr", "Sr"], "cell": [[5.733, 0.0, 0.0], [0.0, 5.733, 0.0], [0.0, 0.0, 48.523376]], "positions": [[1.182107, 1.69116, 48.099675], [1.182107, 1.69116, 7.6738], [1.182107, 1.69116, 15.771301], [4.048607, 1.17534, 8.521202], [4.048607, 1.17534, 16.618703], [1.684393, 4.55766, 48.099675], [1.684393, 4.55766, 7.6738], [1.684393, 4.55766, 15.771301], [4.550893, 4.04184, 8.521202], [4.550893, 4.04184, 16.618703], [0.56364, 0.175148, 2.024375], [0.56364, 0.175148, 10.121876], [0.56364, 0.175148, 18.219377], [2.30286, 3.041648, 2.024375], [2.30286, 3.041648, 10.121876], [2.30286, 3.041648, 18.219377], [1.182107, 1.69116, 4.472452], [1.182107, 1.69116, 12.569953], [1.182107, 1.69116, 20.667454], [4.048607, 1.17534, 3.625049], [4.048607, 1.17534, 11.72255], [4.048607, 1.17534, 19.820051], [1.684393, 4.55766, 4.472452], [1.684393, 4.55766, 12.569953], [1.684393, 4.55766, 20.667454], [4.550893, 4.04184, 3.625049], [4.550893, 4.04184, 11.72255], [4.550893, 4.04184, 19.820051], [5.16936, 5.557852, 6.073126], [5.16936, 5.557852, 14.170627], [3.43014, 2.691352, 6.073126], [3.43014, 2.691352, 14.170627], [3.43014, 2.691352, 22.268128], [-0.0, -0.0, -0.0], [-0.0, -0.0, 8.097501], [-0.0, -0.0, 16.195002], [2.8665, 2.8665, 8.097501], [2.8665, 2.8665, 16.195002], [-0.0, -0.0, 4.048751], [-0.0, -0.0, 12.146252], [-0.0, -0.0, 20.243753], [2.8665, 2.8665, 4.048751], [2.8665, 2.8665, 12.146252], [2.8665, 2.8665, 20.243753], [2.921745, 5.503453, 2.024375], [2.921745, 5.503453, 10.121876], [2.921745, 5.503453, 18.219377], [5.677755, 2.636953, 2.024375], [5.677755, 2.636953, 10.121876], [5.677755, 2.636953, 18.219377], [2.811255, 0.229547, 6.073126], [2.811255, 0.229547, 14.170627], [0.055245, 3.096047, 6.073126], [0.055245, 3.096047, 14.170627], [0.055245, 3.096047, 22.268128], [1.250129, 1.614513, 24.000318], [1.250129, 1.614513, 32.078856], [1.250129, 1.614513, 40.157394], [4.116629, 1.251987, 24.575206], [4.116629, 1.251987, 32.653744], [4.116629, 1.251987, 40.732282], [4.116629, 1.251987, 0.287444], [1.616371, 4.481013, 24.000318], [1.616371, 4.481013, 32.078856], [1.616371, 4.481013, 40.157394], [4.482871, 4.118487, 24.575206], [4.482871, 4.118487, 32.653744], [4.482871, 4.118487, 40.732282], [4.482871, 4.118487, 0.287444], [0.388344, 0.077571, 26.307397], [0.388344, 0.077571, 34.385935], [0.388344, 0.077571, 42.464473], [2.478156, 2.944071, 26.307397], [2.478156, 2.944071, 34.385935], [2.478156, 2.944071, 42.464473], [1.250129, 1.614513, 28.614475], [1.250129, 1.614513, 36.693013], [1.250129, 1.614513, 44.771551], [4.116629, 1.251987, 28.039587], [4.116629, 1.251987, 36.118125], [4.116629, 1.251987, 44.196663], [1.616371, 4.481013, 28.614475], [1.616371, 4.481013, 36.693013], [1.616371, 4.481013, 44.771551], [4.482871, 4.118487, 28.039587], [4.482871, 4.118487, 36.118125], [4.482871, 4.118487, 44.196663], [5.344656, 5.655429, 22.268128], [5.344656, 5.655429, 30.346666], [5.344656, 5.655429, 38.425204], [5.344656, 5.655429, 46.503742], [3.254844, 2.788929, 30.346666], [3.254844, 2.788929, 38.425204], [3.254844, 2.788929, 46.503742], [-0.0, -0.0, 24.287762], [-0.0, -0.0, 32.3663], [-0.0, -0.0, 40.444838], [2.8665, 2.8665, 24.287762], [2.8665, 2.8665, 32.3663], [2.8665, 2.8665, 40.444838], [2.8665, 2.8665, -0.0], [-0.0, -0.0, 28.327031], [-0.0, -0.0, 36.405569], [-0.0, -0.0, 44.484107], [2.8665, 2.8665, 28.327031], [2.8665, 2.8665, 36.405569], [2.8665, 2.8665, 44.484107], [2.897779, 5.581794, 26.307397], [2.897779, 5.581794, 34.385935], [2.897779, 5.581794, 42.464473], [5.701721, 2.715294, 26.307397], [5.701721, 2.715294, 34.385935], [5.701721, 2.715294, 42.464473], [2.835221, 0.151206, 22.268128], [2.835221, 0.151206, 30.346666], [2.835221, 0.151206, 38.425204], [2.835221, 0.151206, 46.503742], [0.031279, 3.017706, 30.346666], [0.031279, 3.017706, 38.425204], [0.031279, 3.017706, 46.503742]]}, "structure_after_relaxing_A": {"symbols": ["O", "O", "O", "O", "O", "O", "O", "O", "O", "O", "O", "O", "O", "O", "O", "O", "O", "O", "O", "O", "O", "O", "O", "O", "O", "O", "O", "O", "O", "O", "O", "O", "O", "Sc", "Sc", "Sc", "Sc", "Sc", "Sc", "Sc", "Sc", "Sc", "Sc", "Sc", "La", "La", "La", "La", "La", "La", "La", "La", "La", "La", "La", "O", "O", "O", "O", "O", "O", "O", "O", "O", "O", "O", "O", "O", "O", "O", "O", "O", "O", "O", "O", "O", "O", "O", "O", "O", "O", "O", "O", "O", "O", "O", "O", "O", "O", "O", "O", "O", "O", "O", "Sn", "Sn", "Sn", "Sn", "Sn", "Sn", "Sn", "Sn", "Sn", "Sn", "Sn", "Sn", "Sn", "Sr", "Sr", "Sr", "Sr", "Sr", "Sr", "Sr", "Sr", "Sr", "Sr", "Sr", "Sr", "Sr"], "cell": [[5.733, 0.0, 0.0], [0.0, 5.733, 0.0], [0.0, 0.0, 48.523376]], "positions": [[1.204689, 1.703872, 48.2647], [1.182107, 1.69116, 7.6738], [1.18007, 1.691607, 15.765627], [4.048607, 1.17534, 8.521202], [4.04186, 1.171153, 16.617789], [1.701861, 4.550095, 48.275782], [1.684393, 4.55766, 7.6738], [1.682321, 4.558431, 15.769742], [4.550893, 4.04184, 8.521202], [4.550173, 4.043309, 16.627379], [0.519153, 0.169834, 2.038133], [0.56364, 0.175148, 10.121876], [0.552732, 0.179356, 18.214972], [2.348815, 3.007746, 2.029169], [2.30286, 3.041648, 10.121876], [2.315581, 3.030261, 18.210003], [1.176429, 1.703094, 4.460269], [1.182107, 1.69116, 12.569953], [1.128384, 1.72477, 20.602613], [4.038202, 1.171732, 3.637236], [4.048607, 1.17534, 11.72255], [4.042292, 1.182767, 19.830557], [1.697712, 4.568983, 4.447887], [1.684393, 4.55766, 12.569953], [1.618989, 4.502607, 20.590705], [4.562386, 4.031578, 3.642118], [4.550893, 4.04184, 11.72255], [4.535658, 4.040577, 19.880623], [5.170355, 5.556627, 6.075652], [5.16936, 5.557852, 14.170627], [3.429225, 2.691804, 6.075178], [3.43014, 2.691352, 14.170627], [3.360471, 2.77154, 22.302922], [0.036147, 0.003287, -0.032712], [0.0, 0.0, 8.097501], [-0.004719, 0.003213, 16.194642], [2.8665, 2.8665, 8.097501], [2.866932, 2.866408, 16.194803], [-0.010141, 0.00038, 4.049291], [0.0, 0.0, 12.146252], [0.010989, 0.003233, 20.232204], [2.880888, 2.871063, 4.065523], [2.8665, 2.8665, 12.146252], [2.83352, 2.857375, 20.229909], [2.887678, 5.534552, 2.022161], [2.921745, 5.503453, 10.121876], [2.913503, 5.50693, 18.229692], [5.680981, 2.63812, 2.024849], [5.677755, 2.636953, 10.121876], [5.675467, 2.644581, 18.237292], [2.811801, 0.228702, 6.074428], [2.811255, 0.229547, 14.170627], [0.056893, 3.096586, 6.074428], [0.055245, 3.096047, 14.170627], [0.04757, 3.091618, 22.178553], [1.213992, 1.651534, 23.931342], [1.250129, 1.614513, 32.078856], [1.251599, 1.611206, 40.150844], [4.1049, 1.24211, 24.639564], [4.116629, 1.251987, 32.653744], [4.117366, 1.250196, 40.728011], [4.076945, 1.261188, 0.423702], [1.596037, 4.457181, 23.940636], [1.616371, 4.481013, 32.078856], [1.615418, 4.478818, 40.149976], [4.495926, 4.104399, 24.626988], [4.482871, 4.118487, 32.653744], [4.484243, 4.116578, 40.726997], [4.478437, 4.090978, 0.427233], [0.42058, 0.087889, 26.300257], [0.388344, 0.077571, 34.385935], [0.394576, 0.076873, 42.465755], [2.457905, 2.945271, 26.303738], [2.478156, 2.944071, 34.385935], [2.471239, 2.945838, 42.457659], [1.255456, 1.609094, 28.622058], [1.250129, 1.614513, 36.693013], [1.264663, 1.612453, 44.774466], [4.124972, 1.253383, 28.037072], [4.116629, 1.251987, 36.118125], [4.120948, 1.258677, 44.173375], [1.617142, 4.476161, 28.61664], [1.616371, 4.481013, 36.693013], [1.624789, 4.47508, 44.776057], [4.480472, 4.122543, 28.033917], [4.482871, 4.118487, 36.118125], [4.482351, 4.11607, 44.171198], [5.30231, 5.590598, 22.305181], [5.345636, 5.652738, 30.344094], [5.344656, 5.655429, 38.425204], [5.34619, 5.64579, 46.484183], [3.257314, 2.788504, 30.344147], [3.254844, 2.788929, 38.425204], [3.294786, 2.776702, 46.506792], [-0.01882, 0.006013, 24.290861], [0.0, 0.0, 32.3663], [0.001638, -0.001784, 40.446153], [2.885459, 2.862078, 24.28886], [2.8665, 2.8665, 32.3663], [2.865999, 2.865277, 40.444421], [2.847423, 2.874981, -0.008409], [0.006486, -0.002285, 28.325543], [0.0, 0.0, 36.405569], [-0.003149, -0.000497, 44.486863], [2.866521, 2.86173, 28.325587], [2.8665, 2.8665, 36.405569], [2.876597, 2.866313, 44.475724], [2.908911, 5.563479, 26.328239], [2.897779, 5.581794, 34.385935], [2.899589, 5.579284, 42.461501], [5.700479, 2.705708, 26.321891], [5.701721, 2.715294, 34.385935], [5.702814, 2.711201, 42.458481], [2.818121, 0.179491, 22.205923], [2.837385, 0.148966, 30.352995], [2.835221, 0.151206, 38.425204], [2.842685, 0.162528, 46.482534], [0.032401, 3.016585, 30.352377], [0.031279, 3.017706, 38.425204], [0.05182, 3.036145, 46.478859]]}}, "run_times": ["r²SCAN relaxation of a strained layer in the DFT code, 4 runs (20 atoms): 33 to 60 s each on 16 vCPUs (AMD EPYC, Intel Xeon).", "r²SCAN bands and permittivity of a strained layer in the DFT code, 2 runs (20 atoms): 61 to 63 s each on 16 vCPUs (AMD EPYC).", "r²SCAN, HSE06, dielectric-dependent hybrid and spin–orbit levels of a strained layer in the DFT code, 2 runs (20 atoms): 98 to 133 s each on 16 vCPUs (AMD EPYC).", "r²SCAN relaxation of the superlattice (120 atoms): 218 s on 16 vCPUs (AMD EPYC)."]}